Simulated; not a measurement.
{"formula": "Rh6In2Sn3B2", "space_group": "P-62m", "property": "optical response and colour of a metal", "method": {"name": "r²SCAN", "program": "dft", "known_error": "In our tests on 21 metals, its reflectance near 633 nm missed the measured one by 4 percentage points in the median, but by 19 to 28 in copper, TiN and AuAl₂, and in an earlier test by 38 in VN."}, "notes": ["The spectrum is that of independent particles, without local fields or spin–orbit coupling. The free electrons' damping isn't calculated, but taken as 0.1 eV. The transitions between bands are smeared by 0.1 eV, and their lifetimes, which would smooth peaks and dips, are left out.", "A reflectance is a flat surface's at normal incidence, and the colour is that of its mirror reflection in daylight. They and ε are means over polarisations. The film is free-standing and has that mean ε, and the sunlight is AM1.5G. The sphere is far smaller than the wavelength, and a value for a range is a mean over photon energy.", "The lowest plasmon is taken as the first energy at which ε₁ rises through zero with an ε₂ under 2, or under 5 if that zero is sharp. The strongest peak of energy loss can lie far higher. Over 8 eV ε₁ often grazes zero, so the plasmon can be many eV wide, and another zero could have counted. Its energy hasn't been tested against measurement."], "values": {"unscreened_plasma_energy_of_free_electrons_eV": 3.62, "least_unscreened_plasma_energy_over_polarisations_eV": 3.35, "polarisation_of_plasmon_and_onset": "along c", "lowest_plasmon_eV": 14.66, "interband_onset_eV": null, "reflectance_percent": {"450 nm": 44, "550 nm": 49, "633 nm": 52, "650 nm": 53}, "permittivity_at_633_nm": {"ε1": -0.96, "ε2": 18}, "interband_ε2": {"0.5 eV": 37, "0.75 eV": 33, "1 eV": 44, "1.25 eV": 30, "1.5 eV": 23, "2 eV": 17, "3 eV": 13, "5 eV": 9.9}, "plasmonic_quality_−ε1/ε2_at_633_nm": 0.05, "colour_CIELAB": {"L*": 75, "a*": 0, "b*": 5, "C*": 5}, "sunlight_absorbed_by_an_opaque_piece_percent": 45, "daylight_through_a_10_nm_film_percent": 29, "width_of_hyperbolic_range_eV": 0.0, "absorption_of_a_small_sphere_in_water_um2_per_um3": {"400 to 700 nm": 16, "700 to 1350 nm": 5.7}, "mean_interband_ε2_from_800_to_2500_nm": 33}, "structure": {"cell": {"a": 6.601, "c": 5.593}, "sites": [["Rh", "6i", 0.2507, 0, 0.2483], ["In", "2c", "1/3", "2/3", 0], ["Sn", "3g", 0.5959, 0, 0.5], ["B", "1a", 0, 0, 0], ["B", "1b", 0, 0, 0.5]], "relaxed_in": "r²SCAN", "starting_structure": "a calculated one, made by putting other elements into a structure from the Materials Project or the Crystallography Open Database and relaxing it with the learned potential PET-OMat"}, "ground_state": {"method": "r²SCAN", "program": "dft", "energy_above_hull_meV_per_atom": 13, "magnetic_order": "none"}, "notes_on_the_results": {"notes": ["The free electrons' plasma energy is 3.62 eV (3.4 across c and 4.1 along c). The plasmon is given for light polarised along c, where the crystal conducts best. That polarisation's ε₁ first rises through zero at 1.10 eV, but with an ε₂ of 7.0 that is too damped to count as a plasmon. The lowest zero that is sharp, or has little loss, is the plasmon at 14.66 eV.", "Up to 8 eV, the mean ε₂ of the transitions between bands has a local peak of 44 at 1.0 eV. For light polarised along c, the ε₂ of the transitions between bands is already over 1 at 0.3 eV, the lowest energy that is looked at, so no onset is given. A clear window, in which it stays under 1 just above the plasmon, is looked for only where the plasmon lies under 5 eV.", "At 633 nm, by axis, ε is −2.8 + 21i across c and 2.6 + 13i along c. Depending on the polarisation, it reflects 57% across c and 43% along c, a contrast of 14 points.", "The absorption of a small sphere of it in water has no strong, clear peak between 0.5 and 5 eV, but rises to 51 μm² per μm³ by 5 eV. The sphere's plasmon needs ε₁ near −3.5 and a small ε₂.", "From 1.10 eV to 2.76 eV, ε₁ is negative for one polarisation and positive for another, and that is the widest of several such stretches. But to count as hyperbolic it has to be larger in size than ε₂ in both, and no such range is 0.05 eV wide. Within that stretch it comes nearest at 1.40 eV, where ε is −8.5 + 33i across c and 8.1 + 11i along c."]}, "run_times": {"this_property": ["r²SCAN single point with independent-particle optics (13 atoms, 392 k-points, 183 bands, k·p interpolation between the k-points): 2.2 min on 4 vCPUs (AMD EPYC)."]}}